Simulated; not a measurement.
{"formula": "RbPb2PuCl8", "space_group": "Pmmm", "property": "band gap", "method": {"name": "HSE06, without phonons or spin–orbit coupling", "program": "dft", "known_error": "We have no test on such magnets, and in our tests on four magnetic dioxides of actinides HSE06 missed the measured gap by 0.3 eV on average."}, "notes": ["The least direct gap is taken within one spin.", "Spin–orbit coupling, which is left out, splits a partly filled f shell, and may change this gap markedly.", "Coordinates of k are in the reciprocal axes of the conventional cell.", "The remaining notes are on the crystal's structure and ground state.", "A partly filled 5f shell has several states in r²SCAN, and a calculation can end in one that is up to 0.1 eV per atom above the lowest, with another gap and another ranking of the magnetic orders.", "r²SCAN puts the filled 5f levels of plutonium too high and the empty ones too low, so the real gap may be much wider than r²SCAN's, as it was by 1.5 to 2 eV in our tests of three dioxides.", "r²SCAN+rVV10 can choose the wrong magnetic order, or give one to a crystal that really has none."], "caution": "The crystal's structure or ground state is in some doubt; see the notes after the results.", "structure": {"cell": {"a": 4.994, "b": 7.08, "c": 9.687}, "sites": [["Rb", "1a", 0, 0, 0], ["Pb", "2t", 0.5, 0.5, 0.2409], ["Pu", "1c", 0, 0, 0.5], ["Cl", "2o", 0.5, 0.2691, 0], ["Cl", "2p", 0.5, 0.2231, 0.5], ["Cl", "4u", 0, 0.2546, 0.2771]], "relaxed_in": "r²SCAN+rVV10", "starting_structure": "a calculated one from the Alexandria database"}, "values": {"band_gap_eV": 3.46, "gap_type": "indirect", "valence_top_at": "zone-boundary point k = (0, 0.5, 0)", "conduction_bottom_at": "zone-boundary point k = (0.5, 0, 0)", "least_direct_gap_eV": 3.49, "least_direct_gap_at": "zone-boundary point k = (0, 0.5, 0)", "band_gap_with_spin_orbit_eV": null}, "ground_state": {"method": "r²SCAN+rVV10", "program": "dft", "energy_above_hull_meV_per_atom": 50, "band_gap_eV": 0.91, "band_gap_with_spin_orbit_eV": 0.81, "magnetic_order": "ferromagnetic", "kind_of_order_is_decided_in_this_method": false}, "notes_on_the_results": {"notes": ["Both edges belong to the majority spin.", "HSE06 with spin–orbit coupling isn't set up here for magnets. The change that the coupling makes in r²SCAN+rVV10 would leave a gap of 3.36 eV, but what it does to this partly filled shell there needn't hold in HSE06.", "The remaining notes are on the crystal's structure and ground state.", "The crystal's relaxation moved far from the starting structure.", "The crystal's relaxation began in space group P2/m with 12 atoms in the primitive cell, and ended within 0.03 Å of the higher symmetry of space group Pmmm.", "The ground state's moments on plutonium are the spins alone, without the orbital moments that spin–orbit coupling brings. The real moments on plutonium, and their order, may be quite different, or they may vanish.", "The magnetic order is undecided, since the lowest states are too close to rank with confidence."]}, "run_times": {"this_property": ["HSE06 single point with band energies, 2 runs (12 atoms, 24 k-points, bands at 5 k-points, spin-polarised): 5.6 to 7.6 min each on 16 vCPUs (Intel Xeon).", "PBEsol+U single point, 2 runs (12 atoms, 12 k-points, spin-polarised): 20 to 26 s each on 4 vCPUs (Intel Xeon).", "PBEsol+U search for the lowest filling of the orbitals (12 atoms, 12 k-points, spin-polarised, light settings): 57 s on 4 vCPUs (Intel Xeon).", "Together these used 3.6 vCPU-hours."]}}